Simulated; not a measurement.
{"formula": "GdOI", "space_group": "P4/nmm", "property": "magnetic ordering temperature, exchange couplings and magnons", "method": {"name": "r²SCAN+rVV10 fit to collinear orders' energies, with a classical Monte Carlo", "program": "The DFT code and UppASD 6.0.2", "known_error": "Our tests had too few crystals with such spins to give its error."}, "notes": ["The couplings are from the energies of collinear orders, with the relaxed crystal held. 14 runs were made, in cells of up to 24 atoms. The k-meshes have 16 to 64 points.", "The Curie–Weiss temperature is much rougher than an ordering temperature, and can have the wrong sign where couplings compete.", "A coupling's neighbours are the number of such pairs that an atom of its first site has, on average.", "With the same couplings, quantum spins S would have mean-field and Curie–Weiss temperatures (S + 1)/S times as large as these classical ones.", "The model leaves out the spins' dipolar energy, which matters where they order at a few kelvin.", "The values leave out spin–orbit coupling.", "The remaining notes are on the crystal's structure and ground state.", "The gap in r²SCAN+rVV10 is typically 20 to 30% too narrow, by our tests.", "With spin–orbit coupling a gap in r²SCAN+rVV10 is usually too narrow, so it needn't be nearer the real one than the gap without.", "r²SCAN+rVV10 can choose the wrong magnetic order, or give one to a crystal that really has none."], "caution": "Some of these results are doubtful; see the notes after them.", "values": {"neel_temperature_K": 2.6, "mean_field_temperature_K": 12, "curie_weiss_temperature_K": -28, "model_keeps_the_order": true, "magnon_bandwidth_meV": 0.89, "fastest_magnon_speed_km_per_s": 0.2, "mean_spins_with_what_they_induce_μB": {"Gd": 7.0}, "chief_couplings": [{"pair": "Gd–Gd", "distance_Å": 3.59, "neighbours": 4, "spins": "opposed", "J_meV": -1.29}, {"pair": "Gd–Gd", "distance_Å": 3.96, "neighbours": 4, "spins": "parallel", "J_meV": -0.49}, {"pair": "Gd–Gd", "distance_Å": 5.61, "neighbours": 4, "spins": "parallel", "J_meV": -0.02}]}, "structure": {"origin_choice": 2, "cell": {"a": 3.964, "c": 9.193}, "sites": [["Gd", "2c", 0.25, 0.25, 0.122], ["O", "2a", 0.75, 0.25, 0], ["I", "2c", 0.25, 0.25, 0.6741]], "relaxed_in": "r²SCAN+rVV10", "starting_structure": "a calculated one from the Alexandria database"}, "ground_state": {"method": "r²SCAN+rVV10", "program": "dft", "energy_above_hull_meV_per_atom": 0, "magnetic_order": "antiferromagnetic"}, "notes_on_the_results": {"notes": ["They are fitted to E = −Σ J e·e over pairs of unit vectors, so a positive J favours parallel spins. There are 5 couplings, out to 7.5 Å, which take in those of longer bonds. Of the couplings, 2 are too small to tell from none, and taken as none. The fit misses the energies by 0.02 meV per spin, where those energies span 5.2 meV per spin.", "All of one atom's couplings add up to: Gd +3.17 meV. In such a sum each counts as positive where it favours this order. In the model, parallel spins lie 5.2 meV per spin above this order, with the structure held.", "In the model this order is stable against every small turn, so no spiral, canting or other order lies lower.", "In one direction its order has next to no stiffness, since its layers or chains are hardly coupled or since couplings cancel, and a lone layer or chain of such spins never quite orders. So the Monte Carlo's figure is only an estimate: the temperature at which the order spreads across the finite sample that was simulated, or across one of its layers. Whether and where the real crystal orders would depend on its anisotropy and on quantum fluctuations, which are left out. Couplings that oppose this order cancel 39% of those that favour it. The Monte Carlo's figure is sensitive to errors in that share.", "The magnons are from linear spin-wave theory without anisotropy. The long waves' speed in the slowest direction couldn't be settled.", "The remaining notes are on the crystal's structure and ground state.", "Learned potentials relaxed some other structures of this formula and put them higher, and DFT didn't calculate them, so one may still be lower."]}, "run_times": {"this_property": ["r²SCAN+rVV10 single point, 14 runs (spin-polarised): from 9 s (12 atoms, 32 k-points) to 46 s (24 atoms, 16 k-points) on 4 vCPUs, summing to 4.9 min.", "UppASD, classical Heisenberg Monte Carlo temperature scan with the model's ground state and spin waves (2 spins and 12 couplings per cell, supercells of some thousands of spins): 35 s on 16 vCPUs (Intel Xeon).", "Together these used 29 vCPU-minutes."]}}